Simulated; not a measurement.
{"formula": "C2H7GdO8S", "space_group": "P-1", "property": "magnetic ordering temperature, exchange couplings and magnons", "method": {"name": "r²SCAN+rVV10 fit to collinear orders' energies, with a classical Monte Carlo", "program": "The DFT code and UppASD 6.0.2", "known_error": "Our tests had too few crystals with such spins to give its error."}, "notes": ["These values belong to the calculated collinear order, which may well not be the real one, and another order would have others.", "The couplings are from the energies of collinear orders, with the relaxed crystal held. 16 runs were made, in cells of up to 76 atoms. The k-meshes have 16 to 36 points.", "The model leaves out anisotropy, which can hold a collinear order against a small gain.", "The Curie–Weiss temperature is much rougher than an ordering temperature, and can have the wrong sign where couplings compete.", "A coupling's neighbours are the number of such pairs that an atom of its first site has, on average.", "With the same couplings, quantum spins S would have mean-field and Curie–Weiss temperatures (S + 1)/S times as large as these classical ones.", "The model leaves out the spins' dipolar energy, which matters where they order at a few kelvin.", "The remaining notes are on the crystal's structure and ground state.", "The gap in r²SCAN+rVV10 is typically 20 to 30% too narrow, by our tests.", "r²SCAN+rVV10 can choose the wrong magnetic order, or give one to a crystal that really has none."], "caution": "Some of these results are doubtful; see the notes after them.", "structure": {"cell": {"a": 6.693, "b": 6.812, "c": 8.557, "alpha": 111.68, "beta": 89.84, "gamma": 107.18}, "sites": [["Gd", "2i", 0.1185, 0.3524, 0.1323], ["H", "2i", 0.0724, 0.9794, 0.7109], ["H", "2i", 0.1155, 0.2038, 0.4268], ["H", "2i", 0.1759, 0.6812, 0.5069], ["H", "2i", 0.4036, 0.6842, 0.4486], ["H", "2i", 0.485, 0.1864, 0.2804], ["H", "2i", 0.4139, 1.0285, 0.8381], ["H", "2i", 0.4531, 0.9486, 0.3354], ["C", "2i", 0.2614, 0.8852, 0.1147], ["C", "2i", 0.4574, 0.0085, 0.2336], ["O", "2i", 0.0032, 0.1811, 0.3411], ["O", "2i", 0.1624, 0.5278, 0.7368], ["O", "2i", 0.1722, 0.6804, 0.0809], ["O", "2i", 0.1811, 0.9801, 0.0401], ["O", "2i", 0.21, 0.2594, 0.8457], ["O", "2i", 0.2524, 0.6254, 0.4119], ["O", "2i", 0.3166, 0.2498, 0.5743], ["O", "2i", 0.4885, 0.4487, 0.1681], ["S", "2i", 0.3005, 0.3986, 0.7473]], "relaxed_in": "r²SCAN+rVV10", "starting_structure": "a measured one from the Crystallography Open Database"}, "values": {"curie_temperature_K": null, "mean_field_temperature_K": null, "curie_weiss_temperature_K": 0.73, "model_keeps_the_order": false, "magnon_bandwidth_meV": null, "mean_spins_with_what_they_induce_μB": {"Gd": 7.0}, "chief_couplings": [{"pair": "Gd–Gd", "distance_Å": 4.12, "neighbours": 1, "J_meV": 0.08}, {"pair": "Gd–Gd", "distance_Å": 4.26, "neighbours": 1, "J_meV": 0.13}, {"pair": "Gd–Gd", "distance_Å": 5.7, "neighbours": 1, "J_meV": 0.0}, {"pair": "Gd–Gd", "distance_Å": 6.22, "neighbours": 1, "J_meV": 0.0}, {"pair": "Gd–Gd", "distance_Å": 6.69, "neighbours": 2, "J_meV": 0.0}, {"pair": "Gd–Gd", "distance_Å": 6.81, "neighbours": 2, "J_meV": -0.02}]}, "ground_state": {"method": "r²SCAN+rVV10", "program": "dft", "energy_above_hull_meV_per_atom": 31, "magnetic_order": "ferromagnetic", "kind_of_order_is_decided_in_this_method": false}, "notes_on_the_results": {"notes": ["They are fitted to E = −Σ J e·e over pairs of unit vectors, so a positive J favours parallel spins. There are 7 couplings, out to 7.4 Å, which take in those of longer bonds. Of the couplings, 1 is too small to tell from none, and taken as none. The fit misses the energies by 0.00 meV per spin, where those energies span 0.22 meV per spin.", "All of one atom's couplings add up to: Gd +0.19 meV.", "Cooled in UppASD, the model ends in another collinear order, under 0.01 meV per spin below this order. That gain is 1.5% of the cooled state's energy. In that state the Gd–Gd pairs at 6.22 Å that are parallel in this order have a mean cosine of −1.00.", "In a classical Monte Carlo (UppASD) the cooled state orders at 0.18 K, against 0.74 K in mean field. Since that state isn't the collinear order that was calculated, neither of its temperatures is given as a value.", "The remaining notes are on the crystal's structure and ground state.", "The magnetic order is undecided, since the lowest states are too close to rank with confidence."]}, "run_times": {"this_property": ["r²SCAN+rVV10 single point, 16 runs (spin-polarised): from 13 s (38 atoms, 36 k-points) to 34 s (76 atoms, 18 k-points) on 16 vCPUs (AMD EPYC), summing to 6.4 min.", "UppASD, classical Heisenberg Monte Carlo temperature scan with the model's ground state (2 spins and 8 couplings per cell, supercells of some thousands of spins): 28 s on 16 vCPUs (AMD EPYC).", "Together these used 1.8 vCPU-hours."]}}